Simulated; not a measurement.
{"formula": "TbRhIn", "space_group": "P-62m", "property": "surface energy and work function", "of": {"face": "(1 1 -2 1)", "terminations": ["2 Rh, with 2 Tb at 0.25 Å beneath it as cut", "RhIn, with Tb at 0.49 Å beneath it as cut"]}, "method": {"name": "r²SCAN on a slab", "program": "our DFT code", "known_error": "In our r²SCAN tests, work functions were 0.2 eV too low on average and up to 0.7 (37 faces of 16 crystals), and five elements' mean surface energies within 21% of measurement; compounds' are untested."}, "notes": ["The surface stress is rough: in our test on one face of a metal, it went from 0.8 to 1.9 N/m with the mesh and the thickness.", "The cut breaks 12.8 Tb–In (3.20 to 3.31 Å), 10.0 Tb–Rh (3.00 to 3.05 Å), 7.1 Rh–In (2.74 to 2.83 Å) and 2.8 In–In (3.31 Å) bonds per nm², for the two new faces together.", "The slab's two sides differ, so its energy and stress are their means, and any pair of numbers is in the order of the terminations.", "The slab is bare and stoichiometric. A learned potential (PET-OMat) chose its cut and starting positions, from which r²SCAN relaxed it, with its middle held. A reconstruction may have been missed, and no other thickness was tried.", "The remaining notes are on the crystal's structure and ground state.", "A real form can lie above another if it is made at high pressure or temperature. DFT can also misrank two forms, as r²SCAN puts rutile above anatase, and hcp Co above bcc.", "Tb is calculated as trivalent, with its 4f electrons held in the core, so their moment and levels are left out. Its PAW file is pslibrary's, regenerated with an added f projector that was set by agreement with VASP."], "caution": "The crystal's structure or ground state is in some doubt; see the notes after the results.", "values": {"mean_surface_energy_J_per_m2": 1.16, "work_function_eV": [3.65, 3.98], "mean_tensile_surface_stress_averaged_over_directions_N_per_m": 1.2, "outer_atoms_move_out_from_slab_middle_A": [{"Rh": -0.32}, {"In": 0.07, "Rh": -0.14}]}, "structure": {"cell": {"a": 7.483, "c": 3.921}, "sites": [["Tb", "3f", 0.4074, 0, 0], ["Rh", "1a", 0, 0, 0], ["Rh", "2d", "1/3", "2/3", 0.5], ["In", "3g", 0.7447, 0, 0.5]], "relaxed_in": "r²SCAN", "starting_structure": "a measured one from the Crystallography Open Database", "slab": {"atoms": 36, "thickness_A": 10.8, "surface_cell": {"a": 8.45, "b": 8.45, "gamma": 100.2}}}, "ground_state": {"method": "r²SCAN", "program": "our DFT code", "energy_above_hull_meV_per_atom": 6, "magnetic_order_without_4f_moments": "none"}, "notes_on_the_results": {"notes": ["The remaining notes are on the crystal's structure and ground state.", "The crystal lies 6 meV per atom above another structure of this formula, one built by analogy with a form of LuRhIn, in space group Pnma."]}, "run_times": {"this_property": ["The learned potential PET-OMat, first guess at the structure, which DFT may not use (9 atoms): 9 s on 4 vCPUs (Intel Xeon).", "The learned potential PET-OMat, screening and relaxations of candidate slabs, 3 runs (at most 112 atoms): from 26 s (1 face) to 3.5 min (10 faces) on 16 vCPUs, summing to 4.5 min.", "Our DFT code, r²SCAN relaxation in a fixed cell, 3 runs (cell with vacuum): from 21 s (27 atoms, 25 k-points, 4 steps) to 1.8 min (36 atoms, 25 k-points, 5 steps) on 16 vCPUs, summing to 2.6 min.", "Our DFT code, r²SCAN single point, 3 runs (cell with vacuum): from 30 s (27 atoms, 64 k-points) to 2.7 min (36 atoms, 49 k-points) on 16 vCPUs (Intel Xeon), summing to 4.5 min.", "Our DFT code, r²SCAN single point, 3 runs (9 atoms): from 73 s (1,088 k-points) to 4.4 min (1,176 k-points) on 4 vCPUs (Intel Xeon), summing to 9.7 min.", "Together these used 3.8 vCPU-hours.", "These runs were for 3 cuts of its faces together."]}}